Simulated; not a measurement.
{"formula": "V2Rh9Al", "space_group": "P4/mmm", "property": "plasma frequency and Fermi velocity", "method": {"name": "r²SCAN", "program": "The DFT code and BoltzTraP2 26.3.1", "known_error": "In our tests on 28 metals, its plasma frequencies missed the measured ones by 13% in the median and were mostly too high, most of all in the magnets Fe and FeSn, at 1.7 and 2.6 times the measured."}, "notes": ["BoltzTraP2 interpolated the bands from 767 irreducible k-points. The sums over the Fermi surface are at 300 K, without spin–orbit coupling. The plasma frequency is Drude's, unscreened. All electrons are taken to have one mean free path λ, which isn't calculated. Correlations that make electrons heavier are left out."], "structure": {"cell": {"a": 3.783, "c": 11.344}, "sites": [["V", "2g", 0, 0, 0.3281], ["Rh", "1c", 0.5, 0.5, 0], ["Rh", "2e", 0, 0.5, 0.5], ["Rh", "2h", 0.5, 0.5, 0.336], ["Rh", "4i", 0, 0.5, 0.1718], ["Al", "1a", 0, 0, 0]], "relaxed_in": "r²SCAN", "starting_structure": "a calculated one from the Alexandria database"}, "values": {"plasma_frequency_eV": 4.76, "rms_fermi_velocity_1e5_m_per_s": 4.33, "resistivity_times_mean_free_path_1e-16_ohm_m2": 10.0, "lowest_plasma_frequency_eV": 3.79, "highest_plasma_frequency_eV": 5.18, "resistivity_times_mean_free_path_along_best_axis_1e-16_ohm_m2": 8.49, "resistivity_times_mean_free_path_along_worst_axis_1e-16_ohm_m2": 15.7}, "ground_state": {"method": "r²SCAN", "program": "dft", "energy_above_hull_meV_per_atom": 22, "magnetic_order": "none"}, "notes_on_the_results": {"notes": ["The plasma frequency is 5.18 eV in the ab plane and 3.79 along c, with a root mean square of 4.76. On their own k-mesh, these sums have 0.63 states per eV and atom at the Fermi level.", "The resistivity times λ is 8.49 × 10⁻¹⁶ Ω m² in the ab plane and 15.7 along c, with a harmonic mean of 10.0."]}, "run_times": {"this_property": ["r²SCAN single point with band energies (12 atoms, 288 k-points, bands at 56 k-points): 20 s on 4 vCPUs (AMD EPYC).", "r²SCAN single point with band energies, 6 runs (12 atoms, 288 k-points): from 10 s (bands at 126 k-points) to 21 s (bands at 767 k-points) on 16 vCPUs, summing to 96 s.", "BoltzTraP2, band interpolation and Boltzmann transport, 4 runs (12 atoms, 14 bands): from 7 s (56 irreducible k-points) to 11 s (767 irreducible k-points) on 4 vCPUs (AMD EPYC), summing to 34 s.", "Together these used 29 vCPU-minutes."]}}